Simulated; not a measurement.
{"formula": "SrMoO4", "space_group": "P2_1/c", "property": "effective masses", "method": {"name": "r²SCAN without spin–orbit coupling or phonons, as the bare bands' conductivity masses, averaged over each edge's carriers at 300 K", "program": "The DFT code and BoltzTraP2 26.3.1"}, "notes": ["A carrier's mass is the harmonic mean over directions.", "The distance to the next band is the least at one k-point, among the states within 0.1 eV of the edge.", "Coordinates of k are in the reciprocal axes of the conventional cell.", "The remaining notes are on the crystal's structure and ground state.", "In a wide-gap oxide of Ti, V, Nb, Ta, Mo or W, the gap in r²SCAN is typically 0 to 15% below the measured edge of absorption, by our tests."], "caution": "Some of these results are doubtful; see the notes after them.", "values": {"electron_mass_mₑ": 6.4, "electron_masses_by_direction_mₑ": {"at 7° from the normal to the ab plane": 4.0, "at 7° from a": 8.1, "along b": 11}, "electron_density_of_states_mass_mₑ": 10, "effective_density_of_conduction_states_at_300_K_per_cm3": 7.9e+20, "conduction_bottom_at": "near k = (0.07, 0, 0.27)", "distance_to_the_next_conduction_band_eV": 0.0, "hole_mass_mₑ": 10, "hole_masses_by_direction_mₑ": {"at 15° from the normal to the bc plane": 7.0, "along b": 9.9, "at 15° from c": 21}, "hole_density_of_states_mass_mₑ": 14, "effective_density_of_valence_states_at_300_K_per_cm3": 1.4e+21, "valence_top_at": "zone-boundary point k = (0.5, 0, 0)", "distance_to_the_next_valence_band_eV": 0.0}, "structure": {"cell": {"a": 7.088, "b": 7.521, "c": 8.726, "beta": 126.66}, "sites": [["Sr", "4e", 0.1727, 0.1522, 0.2731], ["Mo", "4e", 0.3152, 0.6653, 0.1965], ["O", "4e", 0.1239, 0.6498, 0.6116], ["O", "4e", 0.1845, 0.0025, 0.7486], ["O", "4e", 0.3373, 0.6043, 0.0128], ["O", "4e", 0.392, 0.2188, 0.113]], "relaxed_in": "r²SCAN", "starting_structure": "a guess, made by putting other elements into another crystal's structure, and relaxing or resizing it with learned potentials"}, "ground_state": {"method": "r²SCAN", "program": "dft", "energy_above_hull_meV_per_atom": 53, "magnetic_order": "none"}, "notes_on_the_results": {"notes": ["The remaining notes are on the crystal's structure and ground state.", "The crystal lies 53 meV per atom above another structure of this formula, one from the Materials Project in space group I4_1/a."], "on_the_method": {"known_error": "We have no test on bands as narrow as its electrons' and holes', whose masses depend strongly on the functional, and whose real carriers often hop as small polarons."}}, "run_times": {"this_property": ["r²SCAN single point with band energies, 5 runs (24 atoms, 30 k-points): from 11 s (bands at 50 k-points) to 28 s (bands at 320 k-points) on 16 vCPUs (AMD EPYC), summing to 1.8 min.", "r²SCAN single point with band energies (24 atoms, 30 k-points, bands at 1 k-point): 15 s on 4 vCPUs (AMD EPYC).", "BoltzTraP2, band interpolation and Boltzmann transport (24 atoms, 18 bands, 519 irreducible k-points): 10 s on 4 vCPUs (AMD EPYC).", "Together these used 30 vCPU-minutes."]}}